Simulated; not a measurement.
{"formula": "Ca3Ag2Al9", "space_group": "Immm", "property": "relaxed structure and formation energy", "method": {"name": "r²SCAN", "program": "dft", "known_error": "On alloys and other crystals with few anions or none in our tests, it missed measured formation enthalpies by 0.05 eV per atom and volumes by 1.5% on average. Its competing phases and elements may have used any of our builds. Put on one zero, their energies agreed within 0.13 meV per atom in nine of ten, but about one magnetic run in fifty ended in another state."}, "notes": ["The hull is built from a list of measured and predicted phases of these elements, in the same method. Most of those were relaxed by a learned potential and then loosely by DFT, which in a few left the potential's cell as it was.", "In our tests the cohesive energies of 22 transition metals missed by 0.4 eV per atom on average, and a compound carries its elements' errors in proportion.", "The states at the Fermi level are averaged over about 0.1 eV.", "A label such as Ca1 counts that element's sites, in the structure's order.", "The formation energy is relative to fcc Ca, fcc Ag and fcc Al.", "Our list of phases has no other structure of this formula, so none was compared."], "structure": {"cell": {"a": 4.431, "b": 9.861, "c": 12.829}, "sites": [["Ca", "2a", 0, 0, 0], ["Ca", "4i", 0, 0, 0.2969], ["Ag", "4h", 0, 0.184, 0.5], ["Al", "2d", 0.5, 0, 0.5], ["Al", "8l", 0, 0.2817, 0.1409], ["Al", "8l", 0, 0.3656, 0.3451]], "relaxed_in": "r²SCAN", "before_relaxation": {"source": "a calculated one from the Alexandria database", "space_group": "Immm", "cell": {"a": 4.471, "b": 9.893, "c": 12.854}, "sites": [["Ca", "2a", 0, 0, 0], ["Ca", "4i", 0, 0, 0.2954], ["Ag", "4h", 0, 0.1814, 0.5], ["Al", "2d", 0.5, 0, 0.5], ["Al", "8l", 0, 0.2822, 0.1415], ["Al", "8l", 0, 0.3657, 0.3449]]}}, "values": {"formation_energy_eV_per_atom": -0.279, "energy_above_hull_meV_per_atom": 22, "cohesive_energy_eV_per_atom": 3.44, "band_gap_eV": 0.0, "states_at_fermi_level_per_eV_per_atom": 0.2, "unenhanced_sommerfeld_coefficient_mJ_per_K2_per_mol_of_atoms": 0.47, "density_g_per_cm3": 3.43, "volume_Å3_per_atom": 20.02, "magnetic_order": "none", "dimensions_of_bonding": 3, "is_polar": false, "nearest_neighbours_Å": {"Al–Al": 2.65, "Ag–Al": 2.68, "Ca–Al": 3.16}, "neighbours": {"Ca1": "12 Al (8 at 3.26 and 4 at 3.31 Å), 2 Ca at 3.81 Å and 4 Ag at 3.82 Å", "Ca2": "14 Al at 3.16 to 3.66 Å, 2 Ag at 3.18 Å and 1 Ca at 3.81 Å", "Ag": "8 Al (2 at 2.68, 2 at 2.86 and 4 at 2.88 Å) and 2 Ca at 3.18 Å", "Al1": "4 Al at 2.81 Å, 4 Ag at 2.86 Å and 4 Ca at 3.42 Å", "Al2": "4 Al (2 at 2.66, 1 at 2.75 and 1 at 2.81 Å), 2 Ag at 2.88 Å and 4 Ca (2 at 3.19, 1 at 3.31 and 1 at 3.42 Å)", "Al3": "4 Al (1 at 2.65, 2 at 2.66 and 1 at 2.75 Å), 1 Ag at 2.68 Å and 4 Ca (2 at 3.16 and 2 at 3.26 Å)"}, "shortest_distances_of_other_pairs_Å": {"Ag–Ag": 3.63}, "lowest_mixture_of_other_formulas": [{"formula": "Ca2AgAl7", "space_group": "P4mm", "share_of_atoms": 0.571, "formation_energy_eV_per_atom": -0.278, "structure_is_by_analogy": true}, {"formula": "Ca3Ag2Al7", "space_group": "R-3m", "share_of_atoms": 0.343, "formation_energy_eV_per_atom": -0.338, "structure_is_from": "the Materials Project"}, {"formula": "CaAg2Al3", "space_group": "P6/mmm", "share_of_atoms": 0.086, "formation_energy_eV_per_atom": -0.302, "structure_is_from": "Alexandria"}], "energy_above_that_mixture_meV_per_atom": 22}, "notes_on_the_results": {"notes": ["DFT reaches this structure both by itself and after a learned potential has taken the relaxation's first steps. No distortion of lower symmetry was looked for, except any that an order of spins or orbitals brings, so the crystal may be unstable against one.", "No moments survive from a start with parallel spins."]}, "run_times": {"relaxation_and_ground_state": ["The learned potential PET-MAD, first guess at the structure, which DFT may not use (14 atoms): 13 s on 4 vCPUs (AMD EPYC).", "r²SCAN single point, 3 runs (14 atoms): from 11 s (135 k-points, light settings) to 15 s (45 k-points, spin-polarised) on 4 vCPUs (AMD EPYC), summing to 41 s.", "r²SCAN single point, 2 runs (14 atoms): 7 s (135 k-points, spin-polarised, light settings) and 10 s (324 k-points) on 16 vCPUs (AMD EPYC).", "r²SCAN relaxation, 2 runs (14 atoms): 7 s (72 k-points, 4 steps) and 13 s (135 k-points, 9 steps) on 16 vCPUs (AMD EPYC).", "r²SCAN single point with band energies (14 atoms, 160 k-points, bands at 148 k-points): 11 s on 16 vCPUs (AMD EPYC).", "Together these used 16 vCPU-minutes."]}}